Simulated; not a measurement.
{"material": "amorphous Hf₄₅Zr₂₃Si₁₈Al₁₄ oxynitride with 23% N", "nominal_atomic_percent": {"Al": 5.13, "Hf": 16.48, "N": 14.58, "O": 48.8, "Si": 6.59, "Zr": 8.42}, "how_its_cells_were_made": "The learned potential PET-MAD-S 1.6 cooled 6 melts of about 101 atoms (starting temperature 4000 to 4400 K) at 89 to 98 K/ps, with its pressure corrected to DFT's, to 45% of their starting temperature, and then to 300 K in a few ps. VASP, in r²SCAN+rVV10 without spin, then relaxed each glass's atoms and volume at 0 K. Springs kept the hot anions from pairing. So fast a quench leaves more disorder than a real glass has, and the composition may really crystallise or unmix.", "cell": "Number 5 of 6. One cell's values scatter about the glass's.", "atoms_in_the_cell": {"Al": 5, "Hf": 17, "N": 15, "O": 49, "Si": 6, "Zr": 9}, "structure": {"method": "A learned potential's quench, last relaxed in r²SCAN+rVV10 by our DFT code.", "cubic_cell_side_angstrom": 10.726, "positions_angstrom": {"Al": [[5.86, 8.23, 2.11], [2.13, 10.08, 9.52], [1.62, 8.15, 1.02], [1.62, 9.8, 3.6], [4.07, 0.31, 2.0]], "Hf": [[8.43, 7.39, 7.23], [7.97, 1.14, 5.22], [9.43, 8.2, 2.9], [10.42, 5.37, 8.91], [2.94, 6.52, 9.95], [3.41, 7.3, 4.16], [9.09, 4.11, 4.25], [4.9, 9.05, 9.91], [1.97, 4.32, 4.9], [0.16, 5.49, 1.87], [7.01, 5.4, 2.26], [7.37, 10.39, 8.18], [9.44, 8.89, 10.26], [4.86, 5.75, 7.08], [5.37, 3.55, 4.38], [3.48, 5.04, 2.01], [6.67, 6.39, 9.64]], "N": [[0.08, 3.75, 5.44], [0.64, 9.53, 0.03], [2.04, 6.26, 1.06], [8.87, 4.28, 2.17], [5.61, 4.06, 6.31], [3.91, 0.55, 6.41], [9.94, 6.2, 3.7], [9.57, 0.82, 6.63], [7.07, 10.04, 6.07], [1.89, 6.38, 5.14], [2.98, 8.56, 10.36], [3.81, 2.53, 8.55], [10.55, 1.66, 0.99], [0.94, 3.26, 8.38], [10.56, 4.39, 0.05]], "O": [[7.38, 5.04, 0.23], [5.66, 4.65, 8.88], [4.77, 6.86, 2.58], [6.09, 1.33, 7.8], [1.5, 10.19, 7.89], [1.23, 6.52, 8.87], [4.98, 9.63, 1.44], [2.29, 0.17, 1.99], [0.22, 8.84, 4.57], [1.53, 4.4, 2.9], [5.45, 4.06, 2.27], [8.8, 3.66, 8.67], [8.68, 9.49, 1.24], [4.95, 1.5, 0.91], [8.38, 10.03, 3.82], [2.83, 4.47, 9.52], [8.17, 3.06, 6.1], [2.16, 8.34, 2.71], [10.41, 7.45, 1.31], [0.11, 10.17, 2.52], [4.12, 0.53, 3.72], [6.87, 6.21, 7.52], [9.7, 5.83, 6.96], [1.85, 0.94, 10.39], [6.17, 7.75, 0.29], [9.01, 6.73, 9.44], [7.14, 4.76, 4.17], [6.32, 1.84, 4.45], [7.6, 8.47, 8.77], [4.67, 7.3, 5.85], [8.22, 7.78, 5.16], [5.41, 9.37, 7.88], [6.58, 2.59, 10.03], [4.54, 5.44, 0.28], [10.15, 8.46, 7.04], [9.09, 1.98, 3.76], [7.52, 7.41, 2.49], [1.64, 0.48, 4.82], [5.95, 8.9, 3.97], [7.67, 1.53, 1.19], [9.03, 10.53, 9.28], [3.88, 0.03, 9.16], [2.96, 4.66, 6.92], [3.84, 5.07, 4.08], [3.08, 9.13, 4.9], [3.3, 2.69, 4.83], [6.44, 10.62, 10.08], [4.72, 7.04, 8.88], [3.01, 3.29, 0.98]], "Si": [[4.36, 1.05, 7.94], [2.59, 3.64, 8.12], [7.37, 9.09, 4.73], [6.4, 1.24, 0.23], [0.94, 0.25, 0.97], [3.21, 1.05, 4.96]], "Zr": [[8.73, 3.4, 0.33], [10.06, 2.77, 7.08], [0.35, 10.16, 6.39], [1.33, 2.89, 10.56], [9.21, 0.66, 2.21], [4.61, 3.48, 10.37], [0.07, 6.92, 5.45], [4.87, 9.46, 5.96], [6.78, 3.33, 7.76]]}}, "density": {"method": "The volume that VASP's r²SCAN+rVV10 gave after the learned potential's quench.", "known_error": "It was 4% from the measured density (root mean square) in 45 oxide glasses and dense films.", "g_per_cm3": 6.93}, "thermal_conductivity": {"method": "Calculated by the harmonic theory of Allen and Feldman, in r²SCAN+rVV10 without spin, by our plane-wave PAW DFT code. That relaxed the cell's atoms again at its volume, to 0.003 eV/Å, and found its force constants by perturbation theory, at 500 eV and Γ. They were interpolated to 4×4×4 wavevectors, with the long-ranged forces of the Born charges. A mode's diffusivity sums its couplings to the others by the heat flux, and we gave that sum's delta function a Gaussian's standard deviation of 1.2 meV, which is four spacings of the lower half of the modes. The modes have Bose–Einstein statistics, and the structure is frozen at every temperature. Anharmonicity, the long free paths of sound waves, any electrons' heat and a film's interfaces are left out.", "known_error": "It usually reads low, and it failed its check on films. For about 55 bulk oxide glasses at room temperature, it gave a median 0.8 of the measured value, and 0.65 to 1.1 for eight in ten. About a quarter of those were measured as diffusivities, which we multiplied by our own heat capacities. For 19 oxide and nitride films the median was 0.8 too, but that range was 0.5 to 1.6, and it predicted the changes between one laboratory's films no better than assuming none. In–Zn and In–Ga–Zn oxides read 0.45 to 0.75, and no oxide of Hf or Zr could be checked. Other temperatures are nearly unchecked, and the cold values can be much lower still, as Si₃N₄'s was at 100 K.", "at_300_k_w_per_m_k": 0.793, "along_x_y_and_z_at_300_k_w_per_m_k": [0.788, 0.77, 0.822], "by_temperature_w_per_m_k": {"100 K": 0.363, "150 K": 0.52, "200 K": 0.64, "250 K": 0.729, "300 K": 0.793, "400 K": 0.876, "500 K": 0.923, "600 K": 0.952}}, "dielectric_response": {"method": "Perturbation theory in r²SCAN+rVV10 by our DFT code, on a shifted 2×2×2 mesh, with the ions' part from the harmonic modes at Γ. One soft mode can dominate that part in a cell.", "known_error": "These weren't themselves checked against measurements. In 356 oxide cells both constants were a median 2% above those of a method in VASP, whose static constant erred by about 25% against measured oxides. That one was 1.6 to 1.8 times too high for five of nine films with much La or Zr, and only 0.4 to 0.6 of the four highest measured constants, those of Nb₂O₅, SrTa₂O₆, LaLuO₃ and a bismuth borate.", "electronic_dielectric_constant": 4.65, "static_dielectric_constant": 18.6, "mean_born_charges_e": {"Al": 3.21, "Hf": 4.88, "N": -2.97, "O": -2.41, "Si": 3.46, "Zr": 4.78}}, "run_times": ["r²SCAN+rVV10 relaxation, perturbation theory with a field and Allen–Feldman sums in our DFT code (101 atoms): 648 s on 16 vCPUs (AMD EPYC)."]}